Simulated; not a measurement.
{"formula": "Sr(IO3)2", "space_group": "P-1", "property": "effective masses", "method": {"name": "r²SCAN without spin–orbit coupling or phonons, as the bare bands' conductivity masses, averaged over each edge's carriers at 300 K", "program": "The DFT code and BoltzTraP2 26.3.1", "known_error": "We have no test on bands as narrow as its holes', whose masses depend strongly on the functional, and whose real carriers often hop as small polarons, while in our tests the electrons' masses of 12 semiconductors were 8% off HSE06's."}, "notes": ["A carrier's mass is the harmonic mean over directions.", "The distance to the next band is the least at one k-point, among the states within 0.1 eV of the edge.", "Spin–orbit coupling on its heavy atoms can change the masses markedly.", "Values are capped at 50 mₑ. A heavier mass is only rough, and the interpolation's noise can make it far too light.", "Coordinates of k are in the reciprocal axes of the conventional cell.", "The remaining notes are on the crystal's structure and ground state.", "The gap in r²SCAN is typically 20 to 30% too narrow, by our tests."], "caution": "Some of these results are doubtful; see the notes after them.", "structure": {"cell": {"a": 7.048, "b": 7.079, "c": 13.125, "alpha": 83.95, "beta": 84.55, "gamma": 63.27}, "sites": [["Sr", "2i", 0.0132, 0.1344, 0.1351], ["Sr", "2i", 0.0489, 0.6861, 0.3731], ["I", "2i", 0.3138, 0.4868, 0.1151], ["I", "2i", 0.3129, 0.1694, 0.8644], ["I", "2i", 0.3328, 0.6104, 0.6169], ["I", "2i", 0.3372, 0.045, 0.3778], ["O", "2i", 0.0646, 0.4684, 0.1425], ["O", "2i", 0.0947, 0.0554, 0.3326], ["O", "2i", 0.1495, 0.5331, 0.5665], ["O", "2i", 0.1786, 0.0511, 0.9539], ["O", "2i", 0.236, 0.1099, 0.7485], ["O", "2i", 0.2364, 0.7293, 0.1772], ["O", "2i", 0.2615, 0.06, 0.5136], ["O", "2i", 0.2812, 0.5708, 0.9798], ["O", "2i", 0.2945, 0.5699, 0.7537], ["O", "2i", 0.3129, 0.3099, 0.3419], ["O", "2i", 0.4196, 0.0469, 0.1367], ["O", "2i", 0.4238, 0.6332, 0.4058]], "relaxed_in": "r²SCAN", "starting_structure": "a measured one from the Crystallography Open Database"}, "values": {"electron_mass_mₑ": 2.4, "electron_masses_by_direction_mₑ": {"at 9° from [1−10]": 1.5, "at 6° from [101]": 2.5, "at 18° from [11−1]": 5.1}, "electron_density_of_states_mass_mₑ": 3.6, "effective_density_of_conduction_states_at_300_K_per_cm3": 1.7e+20, "conduction_bottom_at": "near k = (0.58, 0.17, 0.14)", "distance_to_the_next_conduction_band_eV": 0.0, "hole_mass_mₑ": 7.9, "hole_masses_by_direction_mₑ": {"at 3° from [1−10]": 3.0, "at 6° from [110]": 29, "at 2° from c": "over 50"}, "hole_density_of_states_mass_mₑ": 9.6, "effective_density_of_valence_states_at_300_K_per_cm3": 7.4e+20, "valence_top_at": "near k = (0.17, 0.17, 0.5)", "distance_to_the_next_valence_band_eV": 0.02}, "ground_state": {"method": "r²SCAN", "program": "dft", "energy_above_hull_meV_per_atom": 0, "magnetic_order": "none"}, "notes_on_the_results": {"notes": ["Holes, whose edge lies at a point near k = (0.17, 0.17, 0.5): 2.98 mₑ at 3° from [1−10], 29.2 at 6° from [110] and 120 at 2° from c, with a harmonic mean of 7.93. Their density-of-states mass, with all bands and valleys, is 9.57 mₑ. At the edge's own wavevector, the next band lies 0.18 eV lower. Among the states within 0.1 eV of the edge, that vertical distance falls to about 0.02 eV.", "HSE06 puts the valence top at zone-boundary point k = (0.5, 0.5, 0.5), so the holes' masses may differ from these."]}, "run_times": {"this_property": ["r²SCAN single point with band energies, 6 runs (36 atoms, 18 k-points): from 6 s (bands at 2 k-points) to 85 s (bands at 272 k-points) on 16 vCPUs (AMD EPYC), summing to 5.2 min.", "BoltzTraP2, band interpolation and Boltzmann transport (36 atoms, 12 bands, 574 irreducible k-points): 7 s on 4 vCPUs (AMD EPYC).", "Together these used 84 vCPU-minutes."]}}